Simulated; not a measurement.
{"formula": "ScAlSe3", "space_group": "Ama2", "property": "refractive index and optical absorption", "method": {"name": "r²SCAN+rVV10 by independent particles, moved to HSE06's gap, without excitons, local fields, phonons or spin–orbit coupling", "program": "dft", "known_error": "In our tests on 54 crystals with direct gaps over 1.2 eV, it missed the refractive index measured below the gap by 3% on average, while Abbe numbers were about a quarter too high, and absorption near the edge was often only half the measured."}, "notes": ["Local fields would lower the index and the absorption most for light polarised perpendicular to its layers. In our tests on four layered semiconductors, that index less the one within the layers was 0.2 to 0.6 too high, so a large birefringence may be half the real one, and a small one many times too small or of the wrong sign.", "The onsets share the error of HSE06's gap. In our tests on 150 semiconductors to which it gave 1 to 4 eV, HSE06 missed the measured gap by 0.3 eV on average, and was up to about 1 eV too narrow in ionic ones.", "The remaining notes are on the crystal's structure and ground state.", "The gap in r²SCAN+rVV10 is typically 20 to 30% too narrow, by our tests."], "caution": "Some of these results are doubtful; see the notes after them.", "values": {"refractive_index_at_long_wavelengths": 2.46, "electronic_permittivity": 6.07, "refractive_index_at_589_nm": 2.68, "refractive_index_at_589_nm_by_polarisation": {"along a": 2.76, "along b": 2.55, "along c": 2.74}, "birefringence_at_long_wavelengths": 0.138, "birefringence_at_589_nm": 0.212, "abbe_number": null, "onset_of_direct_absorption_at_1_per_μm_eV": 2.52, "onset_above_band_gap_eV": 0.13, "onset_of_direct_absorption_at_10_per_μm_eV": 3.02, "direct_absorption_at_589_nm_per_μm": 0, "efficiency_of_an_ideal_solar_cell_0.5_μm_thick_by_direct_absorption_percent": 11.2}, "structure": {"cell": {"a": 3.863, "b": 21.444, "c": 6.375}, "sites": [["Sc", "4b", 0.25, 0.1714, 0], ["Al", "4b", 0.25, 0.3751, 0.0724], ["Se", "4b", 0.25, 0.0747, 0.7225], ["Se", "4b", 0.25, 0.2754, 0.2504], ["Se", "4b", 0.25, 0.3865, 0.7064]], "relaxed_in": "r²SCAN+rVV10", "starting_structure": "a calculated one from the Alexandria database"}, "ground_state": {"method": "r²SCAN+rVV10", "program": "dft", "energy_above_hull_meV_per_atom": 25, "magnetic_order": "none"}, "notes_on_the_results": {"notes": ["Every transition is moved up by 0.56 eV, which makes the least direct gap 2.39 eV, as in HSE06. That is also its band gap.", "The transition across r²SCAN+rVV10's least direct gap, at Γ, is forbidden or nearly so: its Kane energy 2|p|²/m is under 0.01 eV. The first transition at that point whose mean Kane energy is 1 eV or more lies 1.19 eV higher.", "Some polarisation reaches 1 per μm at 2.48 eV, and at 2.75 eV all of them do, a spread of 0.27 eV. By axis, it is first reached at 2.48 eV along a, 2.75 eV along b and 2.69 eV along c.", "Up to 9 eV, the mean ε₂, smoothed, has peaks of 6.9 at 4.0 eV, 7.6 at 5.5 eV, 6.8 at 6.4 eV and 6.8 at 7.1 eV.", "The mean index rises by 0.2668 from 656 to 486 nm, for an Abbe number of 6.3, which doesn't count, since the crystal absorbs at or near those wavelengths.", "Sunlight (AM1.5G) offers 7.7 mA/cm² above the band gap of 2.39 eV, of which a film 500 nm thick on a mirror, with no reflection at its front, absorbs 5.9. With only the radiative loss of a perfect absorber with that gap, a film's efficiency would be 11.2%.", "Spin–orbit coupling, which is left out, narrows the band gap by 0.07 eV, and may move the onsets by as much.", "The remaining notes are on the crystal's structure and ground state.", "The crystal lies 25 meV per atom above another structure of this formula, one built by analogy with a form of ScGaSe₃, in space group Pnma."]}, "run_times": {"this_property": ["HSE06 single point with band energies (10 atoms, 36 k-points, bands at 3 k-points): 29 s on 16 vCPUs (AMD EPYC).", "r²SCAN+rVV10 single point with independent-particle optics, 2 runs (10 atoms, 60 k-points): 25 s (1 k-point for the optics, 29 empty bands) and 2.6 min (58 empty bands) on 4 vCPUs (AMD EPYC).", "Together these used 20 vCPU-minutes."]}}